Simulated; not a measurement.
{"step": "WH2Cp2* + O* → WH2(Cp)* + cyclo[CH(O)CHCHCHCH]*", "abbreviations": {"Cp": "cyclopentadienyl, C5H5"}, "face": "W(110)", "about": "Part of a network of reactions for the thermal atomic layer deposition of W on itself. The slab was cut from the crystal at rev-vdW-DF2's lattice (a = 3.172 Å), and is 6.7 Å thick, with its lowest 50% of atoms held. In rev-vdW-DF2's tests of this slab with Cl, CO and an adatom, a finer k-mesh than the energies' moved an energy of adsorption by up to 0.04 eV (2.1%), a wider cell (where the site was the same) by 0.010 eV (0.5%), and more held layers by 0.02 eV (0.8%), where the percentages are of those energies' mean size.", "method": "Plane-wave PAW DFT in our DFT code. rev-vdW-DF2 made the structures and vibrations, from starts that learned potentials proposed, and r²SCAN+rVV10, optB88-vdW and RPBE are single points on those structures. optB88-vdW is close kin to rev-vdW-DF2, so their agreement shows little, and RPBE has no dispersion, so it binds large fragments too weakly. A star marks what is adsorbed. Each fragment is alone in its cell on a clean face, where a film that grows is crowded and rough. Energies are electronic, with no zero-point energy unless they say so. The slab is W100, with its lowest 50 atoms held, in a cell of 1.78 nm² by 25 Å, with a dipole correction. Its k-mesh is 2×2 shifted for structures and 3×3 shifted for energies, which are extrapolated from a Gaussian smearing of 0.2 eV. Each energy had a search for lower electronic states. rev-vdW-DF2's also tested for a magnet, and the other methods have spin only where it found one. Wavenumbers are with the slab held still, so by the reduced mass the stretch of a bond to one of its atoms is too low, by up to about half where that atom is much the lighter. Reactants and products are each at their lowest found, and apart, from runs that aren't among those timed here. For a metal complex that any cycle doses, a whole silane, H2, O2, O3 and N2O, that is only among the forms in which it lands from the gas. Atoms count as bonded within 1.22 times the sum of their covalent radii plus 0.1 Å, and hollows of different stacking aren't told apart.", "search": "The learned potential PET-MAD began 64 scans, and refined the lowest, which it also tried at 24 other places. Another learned potential climbed from 32 copies of the lowest tops. A second search began from a low pose of WH2Cp2* that DFT had relaxed. DFT tried 3 of the lowest paths, and a lower one may exist. Moves between sites and conformers are taken to be faster than the step. One calculator jumped between all these structures, which is the likely cause of any warning on its trajectory's energy.", "known_errors": ["Against 15 barriers of small molecules on Ru, Rh, Ir and NiAl, derived from measurements (three are those of functionals that match molecular beams, one of them RPBE), the mean absolute error was 0.41 eV (46% of the mean size) in rev-vdW-DF2, 0.50 (55%) in r²SCAN+rVV10, 0.35 (39%) in optB88-vdW and 0.16 (18%) in RPBE. On average rev-vdW-DF2 put the 7 from the gas 0.56 eV (77%) too low, the 5 splittings on the surface 0.29 eV (31%) too low and the 3 recombinations 0.28 eV (22%) too high. In rev-vdW-DF2, 29 differences between them of over 0.2 eV (0.87 on average) were 58% off, and 86% had the right sign. So rev-vdW-DF2 missed our pass mark (0.2 eV and 25%, with differences under 50% off and 85% right in sign). RPBE met it. Trends between faces are barely tested. No measured case had a halogen, a precursor or a large ligand, or was on Mo or a silicide.", "In all 26 whole reactions that were checked against tabulated enthalpies (of metal halides, carbonyls and RuO₄), all four methods put the way from the gaseous precursor to the film too far uphill, by a mean 1.6 to 1.9 eV a molecule (47% to 57% of the mean size). Their spread doesn't show this error, and how it's shared among the steps is unknown.", "A random 162 steps were searched again on PET-MAD alone, about three times as hard and from another seed. In rev-vdW-DF2 its top was over 0.1 eV lower (about 14% of a typical barrier) in 24, and that much higher in 11. Only 10 of the lower ones were converged saddles that lead to the products, and those were at most 0.5 eV lower.", "As a test of the program alone, VASP made r²SCAN+rVV10 single points on the same structures for 1099 steps of smaller fragments without spin. Its barriers differed from our DFT code's by a mean 0.004 eV (0.6% of their mean size), and by at most 0.03."], "outcome": "The top is a saddle that was converged on DFT's forces, with a negative curvature along its mode. DFT relaxations from its two sides gave the structures before and after it. Those could stop at 0.05 eV/Å, so either may be a shelf and no true minimum. It's the highest point of a path of several stages, not all of which DFT followed.", "top_above_the_reactants_eV": {"rev-vdW-DF2": 2.24, "r²SCAN+rVV10": 2.42, "optB88-vdW": 2.2, "RPBE": 2.2, "range": "0.22 eV, 10% of their mean size (0.22 eV without RPBE)"}, "reaction_energy_eV": {"rev-vdW-DF2": 1.22, "r²SCAN+rVV10": 1.15, "optB88-vdW": 1.19, "RPBE": 0.89, "range": "0.33 eV, 30% of their mean size (0.07 eV without RPBE)", "signs": "agree"}, "rates": {"about": "By transition-state theory, at kT/h over the highest in free energy of the top and the two sides, with no tunnelling, diffusion or count of equivalent paths. Where two fragments meet, a constant is per site, and is to be multiplied by both coverages. The adsorbate's atoms vibrate harmonically on a rigid slab, with imaginary modes and those under 50 cm⁻¹ raised to that, which understates the entropy of what is loosely bound.", "°C": [200, 300, 400], "forward": {"rev-vdW-DF2_zero_point_change_to_the_top_eV": 0.02, "rev-vdW-DF2_prefactor_over_the_top_at_300_°C_per_s": "2.4e+12", "log10_rate_constant_per_s": {"rev-vdW-DF2": [-11.7, -7.5, -4.6], "r²SCAN+rVV10": [-13.6, -9.1, -5.9], "optB88-vdW": [-11.3, -7.2, -4.3], "RPBE": [-11.2, -7.1, -4.2], "range": [2.4, 2.0, 1.7], "range_without_RPBE": [2.3, 1.9, 1.6]}}, "backward": {"rev-vdW-DF2_zero_point_change_to_the_top_eV": -0.05, "rev-vdW-DF2_prefactor_over_the_top_at_300_°C_per_s": "1.1e+12", "log10_rate_constant_per_s": {"rev-vdW-DF2": [1.6, 3.4, 4.7], "r²SCAN+rVV10": [-1.0, 1.3, 2.9], "optB88-vdW": [1.8, 3.6, 4.8], "RPBE": [-1.3, 1.0, 2.7], "range": [3.1, 2.6, 2.1], "range_without_RPBE": [2.8, 2.3, 1.9]}}}, "in_rev-vdW-DF2": {"apart": {"WH2Cp2*": "W to 4 W; C to 3 W; C to 1 W (×3); C to 2 W; H to 1 W (×2)", "O*": "O to 3 W", "WH2(Cp)*": "W to 4 W; H to 1 W (×2)", "cyclo[CH(O)CHCHCHCH]*": "O to 2 W; C to 2 W; C to 1 W (×2); C to 3 W"}, "along_the_path": {"before": {"eV_against_the_top_on_the_structures_mesh": -2.12, "parting_W1–C18_Å": 2.35, "forming_C12–O24_Å": 3.01, "bonded": "W to 4 W; C to 1 W (×3); C to 2 W; C to 3 W; H to 1 W (×2); O to 3 W"}, "top": {"eV_against_the_top_on_the_structures_mesh": 0.0, "parting_W1–C18_Å": 2.52, "forming_C12–O24_Å": 1.53, "bonded": "W to 4 W; C to 1 W (×3); C to 2 W; H to 1 W (×2); O to 2 W"}, "after": {"eV_against_the_top_on_the_structures_mesh": -0.04, "parting_W1–C18_Å": 2.63, "forming_C12–O24_Å": 1.49, "bonded": "W to 4 W; C to 1 W (×3); C to 2 W; H to 2 W; H to 1 W; O to 2 W"}}, "at_the_top": {"bonds_to_the_slab_Å": {"W1–W(s)": [2.66, 2.71, 3.03, 3.17], "C14–W(s)": [2.25], "C16–W(s)": [2.37], "C18–W(s)": [2.3, 2.61], "C20–W(s)": [2.17], "H22–W(s)": [2.04], "H23–W(s)": [1.93], "O24–W(s)": [2.06, 2.18]}, "own_bonds_Å": {"W1–C2": 2.37, "W1–C4": 2.33, "C2–C4": 1.43, "W1–C6": 2.32, "C4–C6": 1.43, "W1–C8": 2.34, "C6–C8": 1.43, "W1–C10": 2.37, "C2–C10": 1.42, "C8–C10": 1.43, "C12–C14": 1.52, "C14–C16": 1.47, "W1–C18": 2.52, "C16–C18": 1.52, "W1–H19": 2.02, "C18–H19": 1.15, "C12–C20": 1.51, "C18–C20": 1.53, "W1–H22": 1.84, "W1–H23": 1.81, "C12–O24": 1.53}, "bader_charge_e": -1.92, "bader_charges_e": {"W1": 0.95, "C2": -0.14, "C4": -0.14, "C6": -0.15, "C8": -0.14, "C10": -0.12, "C12": 0.36, "C14": -0.25, "C16": -0.25, "C18": -0.35, "C20": -0.27, "O24": -1.07}, "work_function_eV": {"clean": 5.04, "with_it": 4.09}, "d_band_centre_of_the_bonded_atoms_when_clean_eV": 0.01, "largest_move_of_a_slab_atom_Å": 0.14, "wavenumbers_cm-1": "71i 35 46 87 103 119 133 169 196 290 306 320 329 339 355 439 480 485 518 538 577 582 656 670 685 704 784 787 803 809 815 821 830 843 871 876 890 892 906 915 975 991 994 1036 1046 1050 1079 1101 1129 1164 1192 1230 1242 1242 1276 1277 1343 1352 1365 1405 1408 1474 2437 2918 2992 3035 3050 3131 3132 3142 3146 3152", "structure_Å": "W1 0.00 0.00 2.19; C2 0.84 1.92 3.30; H3 1.31 2.76 2.80; C4 -0.55 1.79 3.58; H5 -1.33 2.50 3.29; C6 -0.75 0.57 4.31; H7 -1.70 0.20 4.69; C8 0.53 -0.05 4.46; H9 0.73 -0.99 4.97; C10 1.51 0.78 3.84; H11 2.57 0.57 3.76; C12 -1.00 -4.79 2.50; H13 -0.89 -5.23 3.51; C14 -2.38 -4.23 2.22; H15 -3.22 -4.67 2.77; C16 -2.32 -2.77 2.10; H17 -3.03 -2.13 2.65; C18 -0.86 -2.36 2.07; H19 -0.62 -1.74 3.00; C20 -0.05 -3.66 2.18; H21 0.85 -3.58 2.79; H22 -1.76 0.03 1.63; H23 1.45 -1.06 1.94; O24 -0.69 -5.99 1.61; W(s) -1.06 -1.28 0.05; W(s) -1.96 1.34 0.08; W(s) 1.76 -1.20 0.04; W(s) 0.80 1.38 0.05; W(s) -2.92 -3.83 0.08; W(s) -0.02 -3.73 0.01; W(s) -2.00 -6.42 0.08; W(s) 0.80 -6.43 0.08"}}, "notes": ["Whatever has over nine atoms other than H is in a wider cell than the rest. Each energy is taken against its own cell's clean slab."], "doubts": ["Some of these results are doubtful; see the notes after them."], "notes_on_the_results": {"doubts": ["WH2Cp2* has a ring that lies on the slab, and holds its W by only one carbon, so it's well on the way to splitting."]}, "run_times": ["a search for a fragment's poses with the learned potential PET-MAD (123 atoms): 2,678 s on 16 vCPUs (Intel Xeon).", "a search for a step's saddles with the learned potential PET-MAD, 2 runs (124 atoms): 2,777 to 6,124 s each on 16 vCPUs (AMD EPYC).", "rev-vdW-DF2 search for a saddle and its ends in our DFT code, with the learned potential PET-MAD choosing the steps, 3 runs (124 atoms): 4,922 to 23,702 s each on 16 vCPUs (Intel Xeon).", "rev-vdW-DF2 relaxation of a slab in our DFT code (100 atoms): 89 s on 16 vCPUs (AMD EPYC).", "rev-vdW-DF2 single point on a slab in our DFT code, with a search for lower electronic states, 3 runs (100 to 124 atoms): 66 to 1,211 s each on 16 vCPUs (AMD EPYC, Intel Xeon).", "r²SCAN+rVV10 single point on a slab in our DFT code, with a search for lower electronic states, 2 runs (100 to 124 atoms): 385 to 594 s each on 16 vCPUs (AMD EPYC, Intel Xeon).", "optB88-vdW single point on a slab in our DFT code, with a search for lower electronic states, 2 runs (100 to 124 atoms): 130 to 281 s each on 16 vCPUs (AMD EPYC, Intel Xeon).", "RPBE single point on a slab in our DFT code, with a search for lower electronic states, 2 runs (100 to 124 atoms): 102 to 159 s each on 16 vCPUs (AMD EPYC, Intel Xeon).", "searches for saddles and their ends with a learned potential, and not DFT (124 atoms): 28 s on one shared H100.", "rev-vdW-DF2 force constants of an adsorbate by finite differences in our DFT code, 4 runs (124 atoms): 1,319 to 3,755 s each on 16 vCPUs (AMD EPYC, Intel Xeon)."]}